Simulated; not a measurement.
{"formula": "OsPS", "space_group": "P2_1/c", "property": "Bader charges", "method": {"name": "r²SCAN, with Bader's analysis of the density", "program": "our DFT code", "known_error": "In our tests on over 100 crystals, our DFT code's and VASP's mean charges of an element differed by 0.01 e in the median, and by about 0.3 e at most, in perchlorates, where our DFT code's match a calculation with all the electrons."}, "notes": ["A Bader charge is not an oxidation state: in a salt it's usually smaller, and in an alloy it also counts how the atoms share the space.", "Our own script averages the atoms' charges, and gives any maximum of the density on a bond between two like atoms of a non-metal or metalloid to those atoms.", "The values leave out spin–orbit coupling."], "caution": "The crystal's structure or ground state is in some doubt; see the notes after the results.", "structure": {"cell": {"a": 5.775, "b": 5.779, "c": 5.84, "beta": 110.77}, "sites": [["Os", "4e", 0.2267, 0.0027, 0.2078], ["P", "4e", 0.3496, 0.1229, 0.626], ["S", "4e", 0.1632, 0.6225, 0.309]], "relaxed_in": "r²SCAN", "starting_structure": "a calculated one from the Materials Project"}, "values": {"mean_charges_e": {"Os": 0.46, "P": 0.07, "S": -0.52}, "mean_basin_volumes_Å3": {"Os": 15.2, "P": 14.7, "S": 15.7}}, "ground_state": {"method": "r²SCAN", "program": "our DFT code", "energy_above_hull_meV_per_atom": 74, "magnetic_order": "none"}, "notes_on_the_results": {"notes": ["The remaining notes are on the crystal's structure and ground state.", "The crystal lies 74 meV per atom above another structure of this formula, one from our own calculations in space group P2_1/c too but with its atoms arranged differently.", "At its size, the gap in r²SCAN is typically 20 to 40% too narrow, by our tests, and can be under half the real one."]}, "run_times": {"this_property": ["Our DFT code, r²SCAN single point with Bader charges (12 atoms, 240 k-points): 31 s on 4 vCPUs (AMD EPYC)."]}}